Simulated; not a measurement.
{"formula": "Ca6CoN5", "space_group": "P6_3/mcm", "property": "band gap and magnetic moments under pressure", "method": {"name": "r²SCAN, from cells of slightly less and more volume with the shape and atoms relaxed, at 0 K", "program": "dft", "known_error": "In our tests of r²SCAN on nine mostly stiff crystals without moments, the gap's dE/d ln V was on average 1.0 eV from the measured one and its dE/dP 7 meV per GPa, though a soft crystal's error per GPa can be many times that, and those tests say nothing of a magnet's slopes."}, "notes": ["The remaining notes are on the crystal's structure and ground state.", "r²SCAN can choose the wrong magnetic order, or give one to a crystal that really has none."], "caution": "The crystal's structure or ground state is in some doubt; see the notes after the results.", "structure": {"cell": {"a": 6.234, "c": 12.082}, "sites": [["Ca", "12k", 0.4003, 0, 0.1221], ["Co", "2a", 0, 0, 0.25], ["N", "4d", "1/3", "2/3", 0], ["N", "6g", 0.7085, 0, 0.25]], "relaxed_in": "r²SCAN", "starting_structure": "a guess, made by putting other elements into another crystal's structure, and relaxing or resizing it with learned potentials"}, "values": {"gap_slope_with_pressure_meV_per_GPa": -14.1, "gap_slope_with_log_volume_eV": 1.17, "least_direct_gap_slope_with_log_volume_eV": 1.17, "log_moment_slope_with_log_volume": 0.1, "hydrostatic_bulk_modulus_GPa": 82.8}, "ground_state": {"method": "r²SCAN", "program": "dft", "energy_above_hull_meV_per_atom": 0, "band_gap_eV": 0.9, "magnetic_order": "antiferromagnetic"}, "notes_on_the_results": {"notes": ["With 2% less and more volume (steps of 0.02 in ln V), and the shape and atoms relaxed, in the same magnetic order, the pressure changes by +1.73 and −1.59 GPa, which is a bulk modulus of 82.8 GPa. Each 1% of volume changes a by 0.32% and c by 0.35%.", "The r²SCAN gap changes by −24 meV when squeezed and by +23 meV when stretched, so dE/d ln V is 1.17 eV and dE/dP is −14.1 meV per GPa.", "The gap stays direct, so the least direct gap has nearly the same slope.", "The integral of the spin density's size, which is 0.36 μB per atom, changes by −0.19% when squeezed and by +0.19% when stretched, so d ln m/d ln V is 0.10.", "The remaining notes are on the crystal's structure and ground state.", "Without a U, the gap in r²SCAN of a compound with moments on an open d shell can be several times too narrow."]}, "run_times": {"this_property": ["r²SCAN relaxation in a fixed cell, 6 runs (48 atoms, 54 k-points, spin-polarised): from 43 s (1 step) to 78 s (4 steps) on 16 vCPUs (AMD EPYC), summing to 6.5 min.", "r²SCAN single point with band energies, 3 runs (48 atoms, 54 k-points, bands at 21 k-points, spin-polarised): 55 to 63 s each on 16 vCPUs (AMD EPYC), summing to 3.0 min.", "Together these used 2.5 vCPU-hours."]}}